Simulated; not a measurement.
{"formula": "CaRh2Ga2", "space_group": "P4/nmm", "property": "electric field gradients and quadrupole couplings", "method": {"name": "r²SCAN", "program": "dft", "known_error": "In our tests on 74 crystals, 83 quadrupole couplings of various elements lay typically 10% from the measured ones, and within 25% four times in five, though small ones can be far off."}, "notes": ["The gradients are for atoms at rest. Vzz is the tensor's principal value of largest size. A coupling is the size of eQVzz/h, for the isotope's tabulated quadrupole moment Q (Stone, IAEA, INDC(NDS)-0833, 2021). A site's number counts its element's sites in the structure's order."], "caution": "Some of these results are doubtful; see the notes after them.", "structure": {"origin_choice": 2, "cell": {"a": 4.291, "c": 9.801}, "sites": [["Ca", "2c", 0.25, 0.25, 0.2373], ["Rh", "2a", 0.75, 0.25, 0], ["Rh", "2c", 0.25, 0.25, 0.6255], ["Ga", "2b", 0.75, 0.25, 0.5], ["Ga", "2c", 0.25, 0.25, 0.8767]], "relaxed_in": "r²SCAN", "starting_structure": "a calculated one from the Open Quantum Materials Database"}, "values": {"sites": {"Ca": {"Vzz_1e21_V_per_m2": -0.1, "asymmetry": 0.0, "isotope": "43Ca", "quadrupole_coupling_size_MHz": 0.099, "highest_NQR_line_MHz": 0.021}, "Rh1": {"Vzz_1e21_V_per_m2": 8.03, "asymmetry": 0.0}, "Rh2": {"Vzz_1e21_V_per_m2": -1.22, "asymmetry": 0.0}, "Ga1": {"Vzz_1e21_V_per_m2": -0.33, "asymmetry": 0.0, "Vzz_axis": "along c", "isotope": "69Ga", "quadrupole_coupling_size_MHz": 1.35, "highest_NQR_line_MHz": 0.676}, "Ga2": {"Vzz_1e21_V_per_m2": -1.98, "asymmetry": 0.0, "Vzz_axis": "along c (towards a neighbouring Rh)", "isotope": "69Ga", "quadrupole_coupling_size_MHz": 8.2, "highest_NQR_line_MHz": 4.1}}}, "ground_state": {"method": "r²SCAN", "program": "dft", "energy_above_hull_meV_per_atom": 14, "magnetic_order": "none"}, "notes_on_the_results": {"notes": ["By Löwdin's projections, Ga1's p orbital along the axis of Vzz holds 0.77 electrons, and the two across it 0.67 each on average; Ga2's p orbital along the axis of Vzz holds 0.78 electrons, and the two across it 0.74 each on average. These counts move charge from anions to cations, so they compare only between sites with like neighbours, and to about 0.03 electron. In our tests an imbalance of under 0.2 electron followed the gradient poorly.", "At Ca, Rh1 and Rh2, a coarser mesh of k-points may change the gradient by up to a quarter, or by 0.04 × 10²¹ V/m² where it is small.", "The remaining notes are on the crystal's structure and ground state.", "The crystal lies 14 meV per atom above another structure of this formula, one from OQMD in space group I4/mmm."]}, "run_times": {"this_property": ["r²SCAN single point with electric field gradients (10 atoms, 2,250 k-points): 17 s on 16 vCPUs (AMD EPYC).", "r²SCAN single point with electric field gradients (10 atoms, 1,024 k-points): 29 s on 4 vCPUs (AMD EPYC).", "r²SCAN single point (10 atoms, 486 k-points): 26 s on 4 vCPUs (AMD EPYC).", "Together these used 8.2 vCPU-minutes."]}}